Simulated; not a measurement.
{"formula": "Sc4GaSiO", "space_group": "Cmcm", "property": "magnetic ground state among collinear orders", "method": {"name": "r²SCAN", "program": "dft", "known_error": "On metals with no moment on V to Ni or in an f shell in our tests, it told rightly whether a magnet has a net moment or is an antiferromagnet in 4 of 7, gave moments to 7 of 18 that have no magnetic order, and made weak magnets' moments several times too large. Its competing phases and elements may have used any of our builds. Put on one zero, their energies agreed within 0.13 meV per atom in nine of ten, but about one magnetic run in fifty ended in another state."}, "notes": ["The moments are spins alone, and a site's is that within a sphere whose radius is about 0.4 of its atom's shortest bond.", "A label such as Sc1 counts that element's sites, in the structure's order.", "The polarisation is averaged over about 0.1 eV.", "r²SCAN can give a metal moments that are too large, or that the real one lacks, and can choose the wrong order."], "caution": "Some of these results are doubtful; see the notes after them.", "values": {"magnetic_order": "ferromagnetic", "kind_of_order_is_decided_in_this_method": true, "net_moment_μB_per_formula_unit": 0.94, "magnetisation_T": 0.086, "site_moments_μB": {"Sc1": 0.22, "Sc2": 0.11, "Sc3": 0.08}, "spin_polarisation_at_fermi_level_percent": 72, "list_of_orders": [{"order": "parallel spins", "energy_meV_per_magnetic_atom": 0}, {"order": "spins opposed in none of the Sc1–Sc1 pairs at 5.89 Å and all at 6.53 Å", "energy_meV_per_magnetic_atom": 19.9}, {"order": "spins opposed in half of the Sc1–Sc1 pairs at 5.89 Å and half at 6.53 Å", "energy_meV_per_magnetic_atom": 26}, {"order": "no moments", "energy_meV_per_magnetic_atom": 35}]}, "structure": {"cell": {"a": 5.892, "b": 14.638, "c": 5.892}, "sites": [["Sc", "4c", 0, 0.0785, 0.25], ["Sc", "4c", 0, 0.4196, 0.25], ["Sc", "8d", 0.25, 0.25, 0], ["Ga", "4c", 0, 0.6112, 0.25], ["Si", "4c", 0, 0.8866, 0.25], ["O", "4c", 0, 0.2526, 0.25]], "relaxed_in": "r²SCAN", "starting_structure": "a calculated one from the Alexandria database"}, "ground_state": {"method": "r²SCAN", "program": "dft", "energy_above_hull_meV_per_atom": 80}, "notes_on_the_results": {"notes": ["By their coarse meshes of k-points, the list's energies can be several meV off.", "This is the lowest state found from nine collinear starts. The list's distances and energies, per magnetic atom, are from rougher runs with fewer k-points, on the structure relaxed from parallel spins. Most of the moment lies outside the spheres of the atoms that count as magnetic, so these energies aren't couplings between those atoms' spins. The atoms that count as magnetic here are 1/4 of the Sc."]}}